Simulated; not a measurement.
{"material": "amorphous MgO on SiGe", "family": "amorphous insulators on silicon, germanium and other cubic channels", "design": {"channel": "SiGe", "host": "Mg", "guest": null, "share": 0.3, "nitrogen": 0}, "what": "one periodic stack of amorphous MgO and SiGe(001), with two interfaces", "formula": "Mg76Ge44O92Si44", "method": "A stack is periodic, with two abrupt interfaces on SiGe(001), and has no native oxide, interlayer, hydrogen or fixed charge. The insulator has just enough extra anions to take the electrons of the faces' cut bonds. The channel is an unstrained, ordered cell of eight atoms, and not a random alloy. The insulator was melted and quenched between the faces by the learned potential PET-MAD, with every mass set to 25 u, under restraints that keep the channel whole, its back bonds free of anions, the anions apart and the film unpolarised. Then r²SCAN relaxed it for up to about eight steps at one k-point, with the channel's inner planes held, and lined up the two sides by the potentials at their atoms. The insulator's edges are medians over 6 cells of the glass alone, which PET-MAD quenched and r²SCAN relaxed. They are from PBE0 with 1/ε∞ of exact exchange, in one snapshot of PET-MAD's zero-point and 300 K vibrations. The channel's edges are HSE06's at r²SCAN's lattice, with the valence edge raised as spin–orbit coupling raises r²SCAN's. The code is our DFT code, but for the channel's lattice and spin–orbit shift and the glass's ε∞, which are VASP's.", "check_against_measurements": {"summary": "This method failed its check, against internal photoemission from one group on 12 channels and photoemission from seven groups on silicon. Between channels, a change in the insulator's conduction edge over the channel's valence edge was 0.68 eV off (root mean square), where 0.5 was allowed and predicting no change gives 0.70. A change of insulator was 0.69 eV off for electrons, against 0.64, and 0.87 for holes, against 0.92. Without silica, both were about twice as far off as predicting no change. Against internal photoemission, the conduction edges of insulators other than silica lay 0.5 eV too low on silicon, on average, and 0.5 eV too high on germanium. Barriers for holes were 0.7 eV too high on average, and Al₂O₃'s and HfO₂'s on silicon 0.9 to 2.3 eV too high. Nine of the alloy channels weren't compared, SiGe among them. The channel's gap, which the barrier for electrons subtracts, is unchecked, as are the density, the permittivity and the bonds.", "properties": {}}, "caveats": ["The potential feels no long-range field, and it sets where the ions near the interface end up, and so the interface's dipole. Melting eight pairs again in r²SCAN moved their mean barriers by up to 0.7 eV, and the standard errors leave that out.", "A stack has a gap if r²SCAN gives it over 0.3 eV at its one k-point. The others are averaged in, and the mean is unsound if they are the majority.", "By our own rule, a cell is partly crystallised if its cations' strongest Bragg peak is over half a perfect crystal's. Glassy ones have 0.15 to 0.4 of it, and some lie between.", "The hybrid's gaps of these glasses can miss those of real films by about 2 eV either way. Silica's is 9.9 eV against a measured 8.9 (Afanas'ev and Stesmans, 2000)."], "this_stack": {"electron_barrier_ev": 1.954, "hole_barrier_ev": 2.826, "r2scan_gap_at_one_k_point_ev": 1.172}, "mean_of_all_stacks": {"electron_barrier_ev": 1.804, "hole_barrier_ev": 2.976, "percent_with_a_gap": 90.0}, "partly_crystallised": false, "strongest_bragg_peak_of_the_cations": 0.137, "mean_atom_of_the_channel_faces": {"bonds_to_insulator_anions": 2.0, "bonds_to_insulator_cations": 0.312, "bonds_along_the_face": 0.0, "share_with_under_four_bonds": 0.0}, "largest_force_left_ev_angstrom": 0.059, "quench_ps": 13.8, "structure_from_learned_potential": {"lattice_angstrom": [[11.106, 0.0, 0.0], [0.0, 11.106, 0.0], [0.0, 0.0, 31.998]], "sites_fractional": [["Si", 0.9869, 0.9722, 0.438], ["Ge", 0.2608, 0.2372, 0.4288], ["Si", 0.9815, 0.4752, 0.4316], ["Ge", 0.2886, 0.7772, 0.4348], ["Si", 0.4929, 0.9912, 0.4246], ["Ge", 0.7657, 0.2703, 0.4405], ["Si", 0.4741, 0.4552, 0.4391], ["Ge", 0.7774, 0.7655, 0.4282], ["Si", 0.1196, 0.3666, 0.3911], ["Ge", 0.3792, 0.1166, 0.3816], ["Si", 0.1251, 0.8712, 0.3932], ["Ge", 0.3907, 0.6178, 0.3949], ["Si", 0.6201, 0.3691, 0.3937], ["Ge", 0.8831, 0.1232, 0.3965], ["Si", 0.6275, 0.8717, 0.388], ["Ge", 0.8858, 0.6177, 0.3868], ["Si", 0.0002, 0.2449, 0.3481], ["Ge", 0.2389, 0.9944, 0.3455], ["Si", 0.0076, 0.7496, 0.3469], ["Ge", 0.2475, 0.5021, 0.35], ["Si", 0.5066, 0.2513, 0.3459], ["Ge", 0.7513, 0.006, 0.3485], ["Si", 0.5039, 0.7444, 0.3475], ["Ge", 0.7414, 0.4982, 0.348], ["Si", 0.1223, 0.125, 0.3037], ["Ge", 0.3778, 0.375, 0.3037], ["Si", 0.1223, 0.625, 0.3037], ["Ge", 0.3778, 0.875, 0.3037], ["Si", 0.6223, 0.125, 0.3037], ["Ge", 0.8778, 0.375, 0.3037], ["Si", 0.6223, 0.625, 0.3037], ["Ge", 0.8778, 0.875, 0.3037], ["Si", 0.0027, 0.0, 0.2603], ["Ge", 0.2472, 0.25, 0.2603], ["Si", 0.0027, 0.5, 0.2603], ["Ge", 0.2472, 0.75, 0.2603], ["Si", 0.5027, 0.0, 0.2603], ["Ge", 0.7472, 0.25, 0.2603], ["Si", 0.5027, 0.5, 0.2603], ["Ge", 0.7472, 0.75, 0.2603], ["Si", 0.1223, 0.375, 0.2169], ["Ge", 0.3778, 0.125, 0.2169], ["Si", 0.1223, 0.875, 0.2169], ["Ge", 0.3778, 0.625, 0.2169], ["Si", 0.6223, 0.375, 0.2169], ["Ge", 0.8778, 0.125, 0.2169], ["Si", 0.6223, 0.875, 0.2169], ["Ge", 0.8778, 0.625, 0.2169], ["Si", 0.0027, 0.25, 0.1735], ["Ge", 0.2472, 0.0, 0.1735], ["Si", 0.0027, 0.75, 0.1735], ["Ge", 0.2472, 0.5, 0.1735], ["Si", 0.5027, 0.25, 0.1735], ["Ge", 0.7472, 0.0, 0.1735], ["Si", 0.5027, 0.75, 0.1735], ["Ge", 0.7472, 0.5, 0.1735], ["Si", 0.1223, 0.125, 0.1302], ["Ge", 0.3778, 0.375, 0.1302], ["Si", 0.1223, 0.625, 0.1302], ["Ge", 0.3778, 0.875, 0.1302], ["Si", 0.6223, 0.125, 0.1302], ["Ge", 0.8778, 0.375, 0.1302], ["Si", 0.6223, 0.625, 0.1302], ["Ge", 0.8778, 0.875, 0.1302], ["Si", 0.0021, 0.0011, 0.0868], ["Ge", 0.2517, 0.2533, 0.0852], ["Si", 0.9995, 0.5049, 0.0854], ["Ge", 0.2543, 0.7465, 0.0878], ["Si", 0.5002, 0.0056, 0.087], ["Ge", 0.751, 0.2491, 0.0854], ["Si", 0.5025, 0.4982, 0.0856], ["Ge", 0.7507, 0.7485, 0.0865], ["Si", 0.1255, 0.3846, 0.043], ["Ge", 0.3995, 0.1441, 0.041], ["Si", 0.139, 0.8839, 0.0478], ["Ge", 0.3814, 0.6261, 0.0413], ["Si", 0.6286, 0.3779, 0.0421], ["Ge", 0.8818, 0.1243, 0.0403], ["Si", 0.6224, 0.8789, 0.0471], ["Ge", 0.8817, 0.6339, 0.0393], ["Si", 0.0326, 0.2351, 0.0029], ["Ge", 0.2541, 0.0249, 0.004], ["Si", 0.0322, 0.7575, 0.0044], ["Ge", 0.2282, 0.5315, 0.996], ["Si", 0.5418, 0.2456, 0.9927], ["Ge", 0.7283, 0.0099, 0.999], ["Si", 0.5276, 0.7402, 0.0033], ["Ge", 0.7306, 0.5186, 0.9952], ["Mg", 0.7554, 0.6697, 0.5866], ["O", 0.673, 0.4724, 0.8577], ["Mg", 0.9106, 0.9012, 0.6086], ["O", 0.1181, 0.5086, 0.598], ["Mg", 0.5955, 0.8824, 0.845], ["O", 0.5468, 0.6931, 0.5464], ["O", 0.7303, 0.4654, 0.7501], ["Mg", 0.6545, 0.8014, 0.5177], ["Mg", 0.4144, 0.9193, 0.9188], ["O", 0.2156, 0.6485, 0.7688], ["O", 0.5133, 0.4736, 0.4862], ["O", 0.5062, 0.3246, 0.9531], ["Mg", 0.6381, 0.8678, 0.7567], ["Mg", 0.8995, 0.8944, 0.9088], ["O", 0.8219, 0.7178, 0.909], ["O", 0.5173, 0.8757, 0.6231], ["O", 0.284, 0.9691, 0.5421], ["Mg", 0.5695, 0.7794, 0.6769], ["Mg", 0.3103, 0.2274, 0.6635], ["Mg", 0.3486, 0.3228, 0.5105], ["Mg", 0.2357, 0.2646, 0.8394], ["O", 0.8251, 0.2551, 0.807], ["Mg", 0.6507, 0.3496, 0.7102], ["Mg", 0.0288, 0.6605, 0.5918], ["Mg", 0.4477, 0.0107, 0.6578], ["Mg", 0.3976, 0.045, 0.5001], ["O", 0.8752, 0.3893, 0.4501], ["O", 0.2364, 0.4508, 0.53], ["Mg", 0.1474, 0.8901, 0.9243], ["Mg", 0.0985, 0.5599, 0.7371], ["O", 0.7493, 0.4565, 0.9449], ["Mg", 0.3867, 0.3776, 0.9091], ["Mg", 0.3359, 0.9579, 0.7919], ["O", 0.8441, 0.0326, 0.644], ["Mg", 0.1461, 0.458, 0.8987], ["O", 0.4865, 0.8044, 0.9608], ["Mg", 0.2163, 0.0052, 0.6968], ["O", 0.628, 0.1304, 0.9781], ["Mg", 0.4774, 0.7003, 0.6041], ["Mg", 0.8368, 0.9101, 0.8143], ["O", 0.6207, 0.3928, 0.5759], ["Mg", 0.3014, 0.7224, 0.721], ["O", 0.0601, 0.0318, 0.8994], ["O", 0.4208, 0.5225, 0.6196], ["O", 0.2131, 0.8679, 0.823], ["O", 0.0448, 0.9224, 0.7045], ["Mg", 0.7227, 0.0271, 0.6915], ["O", 0.965, 0.8024, 0.7877], ["Mg", 0.5206, 0.097, 0.7427], ["O", 0.2313, 0.3012, 0.9007], ["Mg", 0.5551, 0.6045, 0.8458], ["O", 0.9586, 0.165, 0.7325], ["Mg", 0.3071, 0.5442, 0.8103], ["Mg", 0.954, 0.8854, 0.5249], ["Mg", 0.1416, 0.8085, 0.7733], ["O", 0.2919, 0.7934, 0.9078], ["Mg", 0.3745, 0.5118, 0.679], ["Mg", 0.6857, 0.0704, 0.9077], ["O", 0.0002, 0.8322, 0.9624], ["O", 0.5473, 0.9402, 0.5259], ["Mg", 0.9747, 0.0747, 0.682], ["O", 0.3627, 0.3579, 0.446], ["Mg", 0.0822, 0.2908, 0.7069], ["Mg", 0.6189, 0.1183, 0.5134], ["Mg", 0.2063, 0.7361, 0.8613], ["O", 0.4473, 0.666, 0.6989], ["O", 0.9835, 0.0521, 0.8097], ["Mg", 0.5637, 0.572, 0.7389], ["O", 0.0126, 0.715, 0.5329], ["O", 0.9712, 0.499, 0.9056], ["Mg", 0.102, 0.3569, 0.5656], ["Mg", 0.8833, 0.3521, 0.9252], ["O", 0.6388, 0.6579, 0.6328], ["O", 0.6717, 0.179, 0.7141], ["O", 0.0274, 0.5512, 0.4713], ["Mg", 0.5551, 0.2353, 0.5859], ["O", 0.9936, 0.0214, 0.5709], ["O", 0.1748, 0.634, 0.6852], ["O", 0.3081, 0.7173, 0.5768], ["O", 0.1461, 0.5715, 0.8461], ["O", 0.3041, 0.3726, 0.7967], ["O", 0.5521, 0.7438, 0.8833], ["O", 0.0318, 0.403, 0.7577], ["O", 0.7839, 0.8436, 0.5645], ["Mg", 0.6285, 0.9492, 0.5826], ["Mg", 0.8865, 0.4493, 0.7201], ["O", 0.491, 0.2841, 0.8692], ["Mg", 0.9892, 0.6911, 0.8361], ["Mg", 0.8195, 0.6802, 0.7675], ["Mg", 0.7759, 0.6239, 0.6756], ["O", 0.732, 0.247, 0.4939], ["Mg", 0.3819, 0.3086, 0.745], ["O", 0.4012, 0.5337, 0.8718], ["Mg", 0.6355, 0.3417, 0.8995], ["Mg", 0.9946, 0.2301, 0.7885], ["O", 0.1068, 0.6417, 0.983], ["O", 0.7077, 0.7878, 0.8068], ["O", 0.8865, 0.6235, 0.6247], ["Mg", 0.5934, 0.4804, 0.6302], ["Mg", 0.122, 0.0878, 0.6113], ["O", 0.7937, 0.9847, 0.8665], ["Mg", 0.1389, 0.1703, 0.9261], ["O", 0.4879, 0.5515, 0.793], ["O", 0.5148, 0.9672, 0.7927], ["Mg", 0.3879, 0.8018, 0.5296], ["O", 0.786, 0.98, 0.7519], ["O", 0.7792, 0.5418, 0.542], ["O", 0.6318, 0.6483, 0.9824], ["O", 0.5088, 0.233, 0.7823], ["O", 0.5678, 0.949, 0.7023], ["Mg", 0.4713, 0.1299, 0.8378], ["O", 0.0578, 0.2896, 0.841], ["O", 0.4926, 0.4165, 0.7084], ["O", 0.7422, 0.7043, 0.4774], ["O", 0.2884, 0.1003, 0.8275], ["O", 0.2456, 0.378, 0.6877], ["Mg", 0.289, 0.541, 0.5812], ["O", 0.7475, 0.9396, 0.9495], ["O", 0.0596, 0.813, 0.6208], ["O", 0.1397, 0.1376, 0.9921], ["O", 0.6861, 0.7154, 0.7213], ["O", 0.5305, 0.0104, 0.884], ["Mg", 0.8862, 0.62, 0.5036], ["O", 0.7766, 0.2281, 0.9003], ["Mg", 0.4055, 0.6636, 0.914], ["Mg", 0.0363, 0.7519, 0.6799], ["Mg", 0.7651, 0.4206, 0.8078], ["O", 0.2539, 0.1735, 0.4804], ["O", 0.0376, 0.0031, 0.4841], ["O", 0.1254, 0.1546, 0.6672], ["O", 0.269, 0.993, 0.6327], ["Mg", 0.3439, 0.1043, 0.5803], ["Mg", 0.985, 0.6664, 0.9275], ["Mg", 0.1309, 0.4847, 0.6566], ["Mg", 0.4819, 0.379, 0.8181], ["O", 0.4418, 0.1706, 0.6258], ["O", 0.1877, 0.1991, 0.5701], ["Mg", 0.1312, 0.0158, 0.8424], ["Mg", 0.2242, 0.8556, 0.5978], ["O", 0.2705, 0.8874, 0.7383], ["O", 0.5401, 0.0862, 0.4585], ["O", 0.0448, 0.7805, 0.8844], ["Mg", 0.9637, 0.9758, 0.7551], ["Mg", 0.1569, 0.6091, 0.5076], ["Mg", 0.1472, 0.0823, 0.5228], ["Mg", 0.7757, 0.3613, 0.5431], ["O", 0.9145, 0.3116, 0.5789], ["Mg", 0.8554, 0.1403, 0.5894], ["O", 0.687, 0.1185, 0.5722], ["Mg", 0.7811, 0.1579, 0.7604], ["Mg", 0.8079, 0.5603, 0.8824], ["O", 0.9313, 0.6291, 0.7167], ["O", 0.2797, 0.5153, 0.9443], ["O", 0.8809, 0.8757, 0.4526], ["O", 0.2721, 0.7272, 0.4863], ["Mg", 0.5985, 0.5297, 0.5339], ["Mg", 0.6665, 0.7705, 0.9299], ["Mg", 0.0335, 0.4518, 0.8195], ["O", 0.392, 0.905, 0.4502], ["O", 0.005, 0.2749, 0.9559], ["Mg", 0.8825, 0.4339, 0.6265], ["O", 0.9889, 0.3982, 0.6725], ["O", 0.3618, 0.1285, 0.7109], ["O", 0.8855, 0.5592, 0.8192], ["Mg", 0.8837, 0.1488, 0.856], ["O", 0.7396, 0.4409, 0.6647], ["O", 0.4521, 0.1887, 0.5359], ["O", 0.2783, 0.9992, 0.9505]]}, "structure_after_r2scan": {"lattice_angstrom": [[11.106, 0.0, 0.0], [0.0, 11.106, 0.0], [0.0, 0.0, 31.998]], "sites_fractional": [["Si", 0.9806, 0.9705, 0.4371], ["Ge", 0.2649, 0.2435, 0.4287], ["Si", 0.9762, 0.4745, 0.4321], ["Ge", 0.2819, 0.7755, 0.4344], ["Si", 0.4876, 0.989, 0.4245], ["Ge", 0.7599, 0.2699, 0.4401], ["Si", 0.4724, 0.4571, 0.4378], ["Ge", 0.7706, 0.7623, 0.4281], ["Si", 0.119, 0.3671, 0.3921], ["Ge", 0.3783, 0.1185, 0.3816], ["Si", 0.1216, 0.8705, 0.3932], ["Ge", 0.3855, 0.6182, 0.3944], ["Si", 0.6155, 0.3665, 0.3931], ["Ge", 0.8791, 0.1242, 0.3968], ["Si", 0.6238, 0.8696, 0.3881], ["Ge", 0.8822, 0.6171, 0.387], ["Si", 0.9993, 0.2452, 0.3483], ["Ge", 0.2378, 0.9937, 0.3455], ["Si", 0.0051, 0.7484, 0.3466], ["Ge", 0.2456, 0.5006, 0.3494], ["Si", 0.5052, 0.2501, 0.3449], ["Ge", 0.7496, 0.004, 0.3484], ["Si", 0.5013, 0.7432, 0.347], ["Ge", 0.7394, 0.4955, 0.3477], ["Si", 0.1223, 0.125, 0.3037], ["Ge", 0.3778, 0.375, 0.3037], ["Si", 0.1223, 0.625, 0.3037], ["Ge", 0.3778, 0.875, 0.3037], ["Si", 0.6223, 0.125, 0.3037], ["Ge", 0.8778, 0.375, 0.3037], ["Si", 0.6223, 0.625, 0.3037], ["Ge", 0.8778, 0.875, 0.3037], ["Si", 0.0027, 0.0, 0.2603], ["Ge", 0.2472, 0.25, 0.2603], ["Si", 0.0027, 0.5, 0.2603], ["Ge", 0.2472, 0.75, 0.2603], ["Si", 0.5027, 0.0, 0.2603], ["Ge", 0.7472, 0.25, 0.2603], ["Si", 0.5027, 0.5, 0.2603], ["Ge", 0.7472, 0.75, 0.2603], ["Si", 0.1223, 0.375, 0.2169], ["Ge", 0.3778, 0.125, 0.2169], ["Si", 0.1223, 0.875, 0.2169], ["Ge", 0.3778, 0.625, 0.2169], ["Si", 0.6223, 0.375, 0.2169], ["Ge", 0.8778, 0.125, 0.2169], ["Si", 0.6223, 0.875, 0.2169], ["Ge", 0.8778, 0.625, 0.2169], ["Si", 0.0027, 0.25, 0.1735], ["Ge", 0.2472, 0.0, 0.1735], ["Si", 0.0027, 0.75, 0.1735], ["Ge", 0.2472, 0.5, 0.1735], ["Si", 0.5027, 0.25, 0.1735], ["Ge", 0.7472, 0.0, 0.1735], ["Si", 0.5027, 0.75, 0.1735], ["Ge", 0.7472, 0.5, 0.1735], ["Si", 0.1223, 0.125, 0.1302], ["Ge", 0.3778, 0.375, 0.1302], ["Si", 0.1223, 0.625, 0.1302], ["Ge", 0.3778, 0.875, 0.1302], ["Si", 0.6223, 0.125, 0.1302], ["Ge", 0.8778, 0.375, 0.1302], ["Si", 0.6223, 0.625, 0.1302], ["Ge", 0.8778, 0.875, 0.1302], ["Si", 0.9988, 0.0024, 0.0872], ["Ge", 0.2491, 0.2538, 0.0855], ["Si", 0.9969, 0.5052, 0.0857], ["Ge", 0.2518, 0.7485, 0.0881], ["Si", 0.4974, 0.0071, 0.0875], ["Ge", 0.7487, 0.2501, 0.0857], ["Si", 0.4994, 0.4997, 0.086], ["Ge", 0.7483, 0.7498, 0.0872], ["Si", 0.1198, 0.3822, 0.0434], ["Ge", 0.3908, 0.1405, 0.0407], ["Si", 0.1317, 0.882, 0.0482], ["Ge", 0.3761, 0.6263, 0.0417], ["Si", 0.6221, 0.3767, 0.0429], ["Ge", 0.8752, 0.1218, 0.0406], ["Si", 0.6183, 0.8784, 0.0482], ["Ge", 0.8749, 0.6315, 0.0398], ["Si", 0.0244, 0.2328, 0.0037], ["Ge", 0.2438, 0.0213, 0.0042], ["Si", 0.0248, 0.7528, 0.0061], ["Ge", 0.222, 0.5283, 0.9976], ["Si", 0.5327, 0.244, 0.9942], ["Ge", 0.7201, 0.0085, 0.9995], ["Si", 0.5211, 0.7427, 0.0046], ["Ge", 0.7209, 0.5182, 0.9962], ["Mg", 0.7342, 0.669, 0.588], ["O", 0.6532, 0.4659, 0.8592], ["Mg", 0.8917, 0.8975, 0.6089], ["O", 0.0975, 0.505, 0.5984], ["Mg", 0.5663, 0.8707, 0.8443], ["O", 0.5358, 0.689, 0.5487], ["O", 0.7062, 0.4596, 0.7509], ["Mg", 0.64, 0.798, 0.5183], ["Mg", 0.3985, 0.9078, 0.9192], ["O", 0.1905, 0.6401, 0.7692], ["O", 0.5338, 0.4966, 0.4797], ["O", 0.4922, 0.3183, 0.9539], ["Mg", 0.6149, 0.8628, 0.7571], ["Mg", 0.8866, 0.895, 0.9089], ["O", 0.8026, 0.7148, 0.9093], ["O", 0.4955, 0.8723, 0.6231], ["O", 0.2687, 0.9647, 0.541], ["Mg", 0.5459, 0.7735, 0.6781], ["Mg", 0.288, 0.2204, 0.6635], ["Mg", 0.3162, 0.3059, 0.5148], ["Mg", 0.2089, 0.257, 0.8398], ["O", 0.8011, 0.2503, 0.8065], ["Mg", 0.6277, 0.3445, 0.7104], ["Mg", 0.0077, 0.6568, 0.5921], ["Mg", 0.426, 0.006, 0.6587], ["Mg", 0.3883, 0.0374, 0.4999], ["O", 0.8694, 0.3878, 0.4497], ["O", 0.2189, 0.4478, 0.5306], ["Mg", 0.1322, 0.8826, 0.9258], ["Mg", 0.0713, 0.5548, 0.7371], ["O", 0.7343, 0.4552, 0.9461], ["Mg", 0.3687, 0.3654, 0.9095], ["Mg", 0.3103, 0.9523, 0.7911], ["O", 0.8204, 0.0273, 0.644], ["Mg", 0.1296, 0.4564, 0.9], ["O", 0.4814, 0.8112, 0.9629], ["Mg", 0.1915, 0.9975, 0.6958], ["O", 0.621, 0.1308, 0.9804], ["Mg", 0.4583, 0.6954, 0.605], ["Mg", 0.8135, 0.9084, 0.8146], ["O", 0.6043, 0.3896, 0.5754], ["Mg", 0.2754, 0.7148, 0.7209], ["O", 0.0438, 0.0232, 0.901], ["O", 0.4013, 0.5164, 0.6201], ["O", 0.1917, 0.8597, 0.8236], ["O", 0.0182, 0.9178, 0.7033], ["Mg", 0.6996, 0.0219, 0.6914], ["O", 0.9416, 0.7976, 0.789], ["Mg", 0.497, 0.0904, 0.7427], ["O", 0.2102, 0.2967, 0.901], ["Mg", 0.5321, 0.5929, 0.8471], ["O", 0.9348, 0.1609, 0.7318], ["Mg", 0.2831, 0.5363, 0.81], ["Mg", 0.9428, 0.8848, 0.5254], ["Mg", 0.1176, 0.8, 0.7744], ["O", 0.2744, 0.7815, 0.9096], ["Mg", 0.3548, 0.5039, 0.6793], ["Mg", 0.6693, 0.0648, 0.9067], ["O", 0.9865, 0.8253, 0.9643], ["O", 0.5277, 0.9328, 0.5264], ["Mg", 0.9525, 0.0708, 0.6811], ["O", 0.3645, 0.36, 0.4513], ["Mg", 0.0593, 0.2858, 0.7066], ["Mg", 0.6055, 0.1213, 0.5136], ["Mg", 0.1863, 0.7299, 0.8623], ["O", 0.423, 0.6596, 0.6995], ["O", 0.9641, 0.0485, 0.8092], ["Mg", 0.5403, 0.5653, 0.7401], ["O", 0.0006, 0.715, 0.5335], ["O", 0.9543, 0.4965, 0.9082], ["Mg", 0.0811, 0.3549, 0.5657], ["Mg", 0.8663, 0.3478, 0.9262], ["O", 0.6174, 0.6537, 0.6343], ["O", 0.6475, 0.1738, 0.7139], ["O", 0.0174, 0.5499, 0.4725], ["Mg", 0.5364, 0.2323, 0.5864], ["O", 0.9738, 0.0194, 0.5713], ["O", 0.149, 0.6294, 0.6854], ["O", 0.2904, 0.713, 0.5766], ["O", 0.1265, 0.5649, 0.8474], ["O", 0.2792, 0.3641, 0.7975], ["O", 0.5282, 0.7335, 0.8846], ["O", 0.0081, 0.3969, 0.7587], ["O", 0.7657, 0.8413, 0.5655], ["Mg", 0.6091, 0.9457, 0.5831], ["Mg", 0.8621, 0.4434, 0.7208], ["O", 0.4729, 0.2727, 0.8699], ["Mg", 0.9655, 0.6875, 0.8378], ["Mg", 0.7972, 0.6777, 0.7683], ["Mg", 0.7533, 0.6206, 0.6771], ["O", 0.724, 0.2453, 0.4936], ["Mg", 0.3581, 0.3015, 0.7454], ["O", 0.3812, 0.5186, 0.8725], ["Mg", 0.6165, 0.3334, 0.8993], ["Mg", 0.9717, 0.2265, 0.7879], ["O", 0.1028, 0.6395, 0.9854], ["O", 0.685, 0.785, 0.8077], ["O", 0.8663, 0.6243, 0.6264], ["Mg", 0.5744, 0.4769, 0.6299], ["Mg", 0.103, 0.0887, 0.6093], ["O", 0.7817, 0.9843, 0.8673], ["Mg", 0.1185, 0.1656, 0.926], ["O", 0.4644, 0.5435, 0.7941], ["O", 0.4888, 0.9594, 0.7931], ["Mg", 0.376, 0.7997, 0.5309], ["O", 0.7625, 0.9759, 0.7526], ["O", 0.7686, 0.5398, 0.5436], ["O", 0.6233, 0.6491, 0.9841], ["O", 0.4825, 0.2234, 0.7828], ["O", 0.5453, 0.9431, 0.703], ["Mg", 0.4486, 0.1201, 0.8379], ["O", 0.0297, 0.2819, 0.8423], ["O", 0.4694, 0.4094, 0.7098], ["O", 0.7366, 0.7084, 0.4784], ["O", 0.2642, 0.0931, 0.8283], ["O", 0.2245, 0.3714, 0.6876], ["Mg", 0.2695, 0.537, 0.5819], ["O", 0.7364, 0.9398, 0.9498], ["O", 0.0409, 0.809, 0.6204], ["O", 0.1326, 0.1376, 0.992], ["O", 0.6617, 0.7107, 0.7226], ["O", 0.5139, 0.9999, 0.8843], ["Mg", 0.8743, 0.6184, 0.5046], ["O", 0.7589, 0.2247, 0.9011], ["Mg", 0.3821, 0.647, 0.9145], ["Mg", 0.011, 0.7459, 0.6791], ["Mg", 0.7432, 0.4164, 0.8085], ["O", 0.2429, 0.1707, 0.4783], ["O", 0.0267, 0.9996, 0.4839], ["O", 0.1026, 0.151, 0.6659], ["O", 0.2481, 0.9907, 0.6311], ["Mg", 0.3291, 0.0941, 0.5807], ["Mg", 0.9635, 0.664, 0.9289], ["Mg", 0.1105, 0.4797, 0.6569], ["Mg", 0.4564, 0.3689, 0.8189], ["O", 0.4227, 0.1662, 0.6263], ["O", 0.1742, 0.1984, 0.5673], ["Mg", 0.1077, 0.0069, 0.8428], ["Mg", 0.2032, 0.8508, 0.5972], ["O", 0.2432, 0.8802, 0.738], ["O", 0.5327, 0.081, 0.4596], ["O", 0.0269, 0.7754, 0.8858], ["Mg", 0.941, 0.9714, 0.7547], ["Mg", 0.1458, 0.6115, 0.5084], ["Mg", 0.1382, 0.0793, 0.5205], ["Mg", 0.7617, 0.3595, 0.5434], ["O", 0.8973, 0.3074, 0.5801], ["Mg", 0.8356, 0.1359, 0.5895], ["O", 0.668, 0.1154, 0.5722], ["Mg", 0.7588, 0.1544, 0.7596], ["Mg", 0.7876, 0.5549, 0.8841], ["O", 0.906, 0.6239, 0.7181], ["O", 0.2689, 0.509, 0.9456], ["O", 0.8729, 0.8754, 0.45], ["O", 0.2644, 0.7253, 0.486], ["Mg", 0.5869, 0.5277, 0.5341], ["Mg", 0.6482, 0.7709, 0.9293], ["Mg", 0.0119, 0.4464, 0.8206], ["O", 0.382, 0.9056, 0.4485], ["O", 0.9883, 0.2704, 0.9572], ["Mg", 0.8616, 0.4319, 0.6274], ["O", 0.9674, 0.3968, 0.6734], ["O", 0.3379, 0.1191, 0.7104], ["O", 0.8642, 0.5533, 0.8212], ["Mg", 0.8644, 0.1495, 0.8554], ["O", 0.7178, 0.4365, 0.6653], ["O", 0.4355, 0.1826, 0.5364], ["O", 0.2647, 0.9902, 0.9511]]}, "definitions": "The barrier for holes is the channel's valence edge less the insulator's, and that for electrons is the insulator's conduction edge less the channel's. By our own rule, the glass's valence edge passes over one filled level for every 20 anions, which in oxides usually puts it 0.2 to 0.7 eV under the highest, and with nitrogen can put it further. Its conduction edge passes over up to as many empty levels that are spread over fewer than ten atoms.", "run_times": ["r²SCAN and HSE06 on the channel's crystal in our DFT code (8 atoms): 40 s on 16 vCPUs (AMD EPYC).", "melt, quench and vibrations of the glass with PET-MAD, 6 runs (132 atoms): 2,167 to 2,276 s each on 4 vCPUs (AMD EPYC).", "r²SCAN relaxation of the glass in our DFT code, 6 runs (132 atoms): 111 to 925 s each on 16 vCPUs (AMD EPYC, Intel Xeon).", "levels of the glass in our DFT code, once with HSE06 and twice with dielectric-dependent PBE0, 6 runs (132 atoms): 323 to 548 s each on 16 vCPUs (AMD EPYC).", "melt and quench of the insulator on the channel with PET-MAD, 10 runs (256 atoms): 712 to 1,393 s each on 16 vCPUs (AMD EPYC, Intel Xeon).", "r²SCAN relaxation of the stack in our DFT code, 10 runs (256 atoms): 163 to 474 s each on 16 vCPUs (AMD EPYC, Intel Xeon)."]}